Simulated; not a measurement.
{"formula": "MgHf2CoIr2Al2", "space_group": "P-4m2", "property": "relaxed structure and formation energy", "method": {"name": "r²SCAN", "program": "dft", "known_error": "On magnetic metals in our tests, it missed measured formation enthalpies by 0.08 eV per atom and volumes by 2% on average. Its competing phases and elements may have used any of our builds. Put on one zero, their energies agreed within 0.13 meV per atom in nine of ten, but about one magnetic run in fifty ended in another state."}, "notes": ["A learned potential took the relaxation's first steps, and DFT finished it. No distortion of lower symmetry was looked for, except any that an order of spins or orbitals brings, so the crystal may be unstable against one.", "The values with spin–orbit coupling rest on a further run, with no atom moved and the spins started along c. All the others leave it out.", "The hull is built from a list of measured and predicted phases of these elements, in the same method. Most of those were relaxed by a learned potential and then loosely by DFT, which in a few left the potential's cell as it was.", "In our tests the cohesive energies of 22 transition metals missed by 0.4 eV per atom on average, and a compound carries its elements' errors in proportion.", "The states at the Fermi level are averaged over about 0.1 eV.", "A label such as Ir1 counts that element's sites, in the structure's order.", "Our list of phases has no other structure of this formula, so none was compared.", "r²SCAN puts the magnetic metals Cr, Fe and Co too low in energy beside many of their compounds, so one that has been made can seem unstable, most of all where that element is among its competing phases. In our tests, the formation energies of CoSb, Co₂P, Zr₂Co, HfCo₂, FeGe, FeSi and Cr₃Si lay about 0.1 to 0.2 eV per atom above measured ones, but those of Pt's alloys with Cr or Fe (CrPt₃, FePt, FePt₃ and Fe₃Pt) lay about as far below.", "r²SCAN can give a metal moments that are too large, or that the real one lacks, and can choose the wrong order."], "structure": {"cell": {"a": 4.441, "c": 6.351}, "sites": [["Mg", "1a", 0, 0, 0], ["Hf", "2g", 0, 0.5, 0.2607], ["Co", "1c", 0.5, 0.5, 0.5], ["Ir", "1b", 0.5, 0.5, 0], ["Ir", "1d", 0, 0, 0.5], ["Al", "2g", 0, 0.5, 0.7402]], "relaxed_in": "r²SCAN", "before_relaxation": {"source": "a calculated one from the Open Quantum Materials Database", "space_group": "P-4m2", "cell": {"a": 4.462, "c": 6.352}, "sites": [["Mg", "1a", 0, 0, 0], ["Hf", "2g", 0, 0.5, 0.262], ["Co", "1c", 0.5, 0.5, 0.5], ["Ir", "1b", 0.5, 0.5, 0], ["Ir", "1d", 0, 0, 0.5], ["Al", "2g", 0, 0.5, 0.7427]]}}, "values": {"formation_energy_eV_per_atom": -0.755, "energy_above_hull_meV_per_atom": 59, "cohesive_energy_eV_per_atom": 5.83, "band_gap_eV": 0.0, "states_at_fermi_level_per_eV_per_atom": 0.36, "unenhanced_sommerfeld_coefficient_mJ_per_K2_per_mol_of_atoms": 0.85, "density_g_per_cm3": 11.65, "volume_Å3_per_atom": 15.65, "magnetic_order": "antiferromagnetic", "kind_of_order_is_decided_in_this_method": true, "net_moment_μB_per_formula_unit": 0.0, "formation_energy_with_spin_orbit_eV_per_atom": -0.757, "band_gap_with_spin_orbit_eV": 0.0, "states_at_fermi_level_with_spin_orbit_per_eV_per_atom": 0.37, "dimensions_of_bonding": 3, "is_polar": false, "nearest_neighbours_Å": {"Co–Al": 2.69, "Hf–Co": 2.69, "Hf–Ir": 2.69, "Ir–Al": 2.69, "Mg–Al": 2.77}, "neighbours": {"Mg": "4 Al at 2.77 Å, 4 Hf at 2.77 Å and 6 Ir (4 at 3.14 and 2 at 3.18 Å)", "Hf": "2 Co at 2.69 Å, 4 Ir (2 at 2.69 and 2 at 2.77 Å), 2 Mg at 2.77 Å and 5 Al (1 at 3.05 and 4 at 3.14 Å)", "Co": "4 Hf at 2.69 Å, 4 Al at 2.69 Å and 6 Ir (4 at 3.14 and 2 at 3.18 Å)", "Ir1": "4 Al at 2.77 Å, 4 Hf at 2.77 Å, 4 Mg at 3.14 Å and 2 Co at 3.18 Å", "Ir2": "4 Hf at 2.69 Å, 4 Al at 2.69 Å, 4 Co at 3.14 Å and 2 Mg at 3.18 Å", "Al": "2 Co at 2.69 Å, 4 Ir (2 at 2.69 and 2 at 2.77 Å), 2 Mg at 2.77 Å and 5 Hf (1 at 3.05 and 4 at 3.14 Å)"}, "lowest_mixture_of_other_formulas": [{"formula": "HfIrAl", "space_group": "Pnma", "share_of_atoms": 0.427, "formation_energy_eV_per_atom": -1.016, "structure_is_from": "OQMD"}, {"formula": "HfCoIrAl", "space_group": "F-43m", "share_of_atoms": 0.362, "formation_energy_eV_per_atom": -0.865, "structure_is_from": "OQMD"}, {"formula": "Mg29Ir4", "space_group": "F-43m", "share_of_atoms": 0.142, "formation_energy_eV_per_atom": -0.203, "structure_is_from": "the Materials Project"}, {"formula": "Co2HfAl", "space_group": "Fm-3m", "share_of_atoms": 0.069, "formation_energy_eV_per_atom": -0.554, "structure_is_from": "the Materials Project"}], "energy_above_that_mixture_meV_per_atom": 59}, "notes_on_the_results": {"notes": ["The formation energy is relative to hcp Mg, hcp Hf, ferromagnetic fcc Co (lower in r²SCAN than its usual form), fcc Ir and fcc Al."]}, "run_times": {"relaxation_and_ground_state": ["The learned potential PET-OMat, first guess at the structure, which DFT may not use (8 atoms): 11 s on 4 vCPUs (Intel Xeon).", "r²SCAN single point, 8 runs: from 17 s (8 atoms, 384 k-points, light settings) to 75 s (8 atoms, 720 k-points, spin-polarised) on 4 vCPUs (Intel Xeon), summing to 5.4 min.", "r²SCAN single point, 5 runs (16 atoms, spin-polarised): from 14 s (200 k-points, light settings) to 49 s (360 k-points) on 16 vCPUs (Intel Xeon), summing to 2.5 min.", "r²SCAN relaxation, 2 runs (spin-polarised, 5 steps): 20 s (8 atoms, 294 k-points) and 52 s (16 atoms, 360 k-points) on 16 vCPUs (Intel Xeon).", "r²SCAN single point with band energies (16 atoms, 360 k-points, bands at 100 k-points, spin-polarised): 2.3 min on 16 vCPUs (Intel Xeon).", "r²SCAN single point with density of states (16 atoms, 5×5×5 k-mesh, 10×10×10 k-mesh for the density of states, spin-polarised): 72 s on 16 vCPUs (Intel Xeon).", "r²SCAN+SOC single point with density of states (16 atoms, 5×5×5 k-mesh, 10×10×10 k-mesh for the density of states): 1.8 min on 16 vCPUs (Intel Xeon).", "Together these used 2.8 vCPU-hours."]}}